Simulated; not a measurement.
{"formula": "MnN", "space_group": "Fm-3m", "property": "core-level shift in X-ray photoemission", "of": {"line": "N 1s", "reference": "TiN, in space group 225"}, "method": {"name": "r²SCAN without spin–orbit coupling, with a core electron lifted to the Fermi level on one atom in a supercell of 64 atoms, and the valence electrons relaxed (ΔSCF). Our own script subtracts the reference crystal's result", "program": "VASP 6.6.1", "known_error": "Our only tests on magnets were ten lines of Fe, Co, Ni, NiO, Co₃Sn₂S₂, CuBi₂O₄ and VN (to which r²SCAN gives moments), of which divalent Cu's lay 1.5 eV below the measured one, and the others from 0.7 below to 0.4 above, while in ionic oxides without moments most lines were about 1 eV too high."}, "notes": ["The spins were started in the crystal's antiferromagnetic order. The reference, TiN, is calculated with no moments allowed, so any shift includes what the moments themselves do.", "A positive shift is a higher binding energy than the reference's. The initial-state part is from the level's depth in the ground state, and the screening part is positive where the hole is screened less well than in the reference. Satellites, vibrations and surfaces are left out.", "The level's depth is from the crystal's own cell, and the screening part from two runs of the supercell with the same settings, with the hole and without. There the hole's atom is a species of its own, and the others may have softer PAW files.", "The reference was calculated at its measured structure.", "The remaining notes are on the crystal's structure and ground state.", "r²SCAN can give a metal moments that are too large, or that the real one lacks, and can choose the wrong order.", "r²SCAN's large moments on Mn made several metals' volumes over 5% too large in our tests."], "caution": "The crystal's structure or ground state is in some doubt; see the notes after the results.", "values": {"binding_energy_from_the_fermi_level_eV": 396.46, "binding_energy_shift_eV": -0.71, "initial_state_part_eV": -0.3, "screening_part_eV": -0.41, "counted_from": "the Fermi level", "reference_counted_from": "the Fermi level"}, "structure": {"cell": {"a": 4.188}, "sites": [["Mn", "4a", 0, 0, 0], ["N", "4b", 0.5, 0.5, 0.5]], "relaxed_in": "r²SCAN", "starting_structure": "a calculated one from the Materials Project"}, "ground_state": {"method": "r²SCAN", "program": "our DFT code", "energy_above_hull_meV_per_atom": 0, "magnetic_order": "antiferromagnetic"}, "notes_on_the_results": {"notes": ["The remaining notes are on the crystal's structure and ground state.", "In its magnetic order, a distortion strains the crystal by up to 1.0%, which is averaged out in the structure that is given."]}, "run_times": {"this_property": ["VASP, r²SCAN ground state with its core levels, 2 runs: 46 s (2 atoms, 22×22×22 k-mesh) and 87 s (4 atoms, 5,324 k-points, spin-polarised) on 16 vCPUs.", "VASP, r²SCAN ΔSCF core-level binding energy from a ground state and a core-hole run, 2 runs: 6.1 min (54 atoms, 4×4×4 k-mesh) and 29 min (64 atoms, 36 k-points, spin-polarised) on 16 vCPUs.", "Together these used 10 vCPU-hours.", "Its runs, timed or not, include those on its reference."]}}